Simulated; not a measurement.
{"formula": "Rb3SnS3", "space_group": "C2/m", "property": "electric field gradients and quadrupole couplings", "method": {"name": "r²SCAN+rVV10", "program": "dft", "known_error": "In our tests on 74 crystals, 83 quadrupole couplings of various elements lay typically 10% from the measured ones, and within 25% four times in five, though small ones can be far off."}, "notes": ["The gradients are for atoms at rest. Vzz is the tensor's principal value of largest size. A coupling is the size of eQVzz/h, for the isotope's tabulated quadrupole moment Q (Stone, IAEA, INDC(NDS)-0833, 2021). A site's number counts its element's sites in the structure's order.", "Spin–orbit coupling is left out, which can move the gradients at and beside Sn. In our tests it moved some heavy elements' by next to nothing, and Bi's in Bi₂Se₃ by over half.", "The remaining notes are on the crystal's structure and ground state.", "The gap in r²SCAN+rVV10 is typically 20 to 30% too narrow, by our tests."], "values": {"sites": {"Rb1": {"Vzz_1e21_V_per_m2": 4.61, "asymmetry": 0.23, "Vzz_axis": "at 81° to its shortest bond (to S)", "isotope": "87Rb", "quadrupole_coupling_size_MHz": 14.9, "highest_NQR_line_MHz": 7.5}, "Rb2": {"Vzz_1e21_V_per_m2": -3.59, "asymmetry": 0.05, "Vzz_axis": "towards a neighbouring S", "isotope": "87Rb", "quadrupole_coupling_size_MHz": 11.6, "highest_NQR_line_MHz": 5.79}, "Rb3": {"Vzz_1e21_V_per_m2": 2.57, "asymmetry": 0.44, "Vzz_axis": "along b", "isotope": "87Rb", "quadrupole_coupling_size_MHz": 8.29, "highest_NQR_line_MHz": 4.28}, "Sn": {"Vzz_1e21_V_per_m2": -4.86, "asymmetry": 0.06}, "S1": {"Vzz_1e21_V_per_m2": 13.1, "asymmetry": 0.07, "isotope": "33S", "quadrupole_coupling_size_MHz": 22.0, "highest_NQR_line_MHz": 11.0}, "S2": {"Vzz_1e21_V_per_m2": 12.6, "asymmetry": 0.1, "isotope": "33S", "quadrupole_coupling_size_MHz": 21.2, "highest_NQR_line_MHz": 10.6}}}, "structure": {"cell": {"a": 9.146, "b": 12.93, "c": 8.651, "beta": 115.56}, "sites": [["Rb", "4e", 0.25, 0.25, 0], ["Rb", "4h", 0, 0.1658, 0.5], ["Rb", "4i", 0.2847, 0, 0.3159], ["Sn", "4i", 0.374, 0, 0.8347], ["S", "4i", 0.1184, 0, 0.8523], ["S", "8j", 0.099, 0.3477, 0.3093]], "relaxed_in": "r²SCAN+rVV10", "starting_structure": "a calculated one, made by putting other elements into a structure from the Materials Project or the Crystallography Open Database and relaxing it with the learned potential PET-OMat"}, "ground_state": {"method": "r²SCAN+rVV10", "program": "dft", "energy_above_hull_meV_per_atom": 8, "magnetic_order": "none"}, "notes_on_the_results": {"notes": ["The remaining notes are on the crystal's structure and ground state.", "The crystal lies 8 meV per atom above another structure of this formula, one built by analogy with a form of K₃SnTe₃, in space group P2_1/c."]}, "run_times": {"this_property": ["r²SCAN+rVV10 single point with electric field gradients (14 atoms, 84 k-points): 16 s on 16 vCPUs (Intel Xeon)."]}}